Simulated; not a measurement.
{"formula": "Sr2BiAlO6", "space_group": "Fm-3m", "property": "Bader charges", "method": {"name": "r²SCAN, with Bader's analysis of the density", "program": "our DFT code", "known_error": "In our tests on over 100 crystals, our DFT code's and VASP's mean charges of an element differed by 0.01 e in the median, and by about 0.3 e at most, in perchlorates, where our DFT code's match a calculation with all the electrons."}, "notes": ["A Bader charge is not an oxidation state: in a salt it's usually smaller, and in an alloy it also counts how the atoms share the space.", "Our own script averages the atoms' charges, and gives any maximum of the density on a bond between two like atoms of a non-metal or metalloid to those atoms.", "The values leave out spin–orbit coupling."], "values": {"mean_charges_e": {"Sr": 1.63, "Bi": 2.68, "Al": 2.6, "O": -1.43}, "mean_basin_volumes_Å3": {"Sr": 16.0, "Bi": 11.3, "Al": 3.2, "O": 13.2}}, "structure": {"cell": {"a": 7.944}, "sites": [["Sr", "8c", 0.25, 0.25, 0.25], ["Bi", "4a", 0, 0, 0], ["Al", "4b", 0.5, 0.5, 0.5], ["O", "24e", 0.26, 0, 0]], "relaxed_in": "r²SCAN", "starting_structure": "a calculated one from the Materials Project"}, "ground_state": {"method": "r²SCAN", "program": "our DFT code", "energy_above_hull_meV_per_atom": 36, "magnetic_order": "none"}, "notes_on_the_results": {"notes": ["The remaining notes are on the crystal's structure and ground state.", "At its size, the gap in r²SCAN is typically 20 to 40% too narrow, by our tests, and can be under half the real one."]}, "run_times": {"this_property": ["Our DFT code, r²SCAN single point with Bader charges (10 atoms, 7×7×7 k-mesh): 11 s on 4 vCPUs (Intel Xeon)."]}}